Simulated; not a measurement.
{"formula": "Ag2F5", "space_group": "C2/c", "property": "optical response and colour of a metal", "method": {"name": "r²SCAN", "program": "dft", "known_error": "In our tests on 21 metals, its reflectance near 633 nm missed the measured one by 4 percentage points in the median, but by 19 to 28 in copper, TiN and AuAl₂, and in an earlier test by 38 in VN."}, "notes": ["The spectrum is that of independent particles, without local fields or spin–orbit coupling. The free electrons' damping isn't calculated, but taken as 0.1 eV. The transitions between bands are smeared by 0.1 eV, and their lifetimes, which would smooth peaks and dips, are left out.", "A reflectance is a flat surface's at normal incidence, and the colour is that of its mirror reflection in daylight. They and ε are means over polarisations. The film is free-standing and has that mean ε, and the sunlight is AM1.5G. The sphere is far smaller than the wavelength, and a value for a range is a mean over photon energy.", "r²SCAN puts the filled d bands of Ag too high, so any transitions from them begin too low, in a true metal by some tenths of an eV.", "The lowest plasmon is taken as the first energy at which ε₁ rises through zero with an ε₂ under 2, or under 5 if that zero is sharp. The strongest peak of energy loss can lie far higher."], "caution": "The crystal's structure or ground state is in some doubt; see the notes after the results.", "structure": {"cell": {"a": 13.259, "b": 4.897, "c": 6.36, "beta": 102.54}, "sites": [["Ag", "8f", 0.1453, 0.2532, 0.2861], ["F", "4e", 0, 0.0942, 0.25], ["F", "8f", 0.1077, 0.4422, -0.0452], ["F", "8f", 0.2041, 0.0705, 0.6506]], "relaxed_in": "r²SCAN", "starting_structure": "a calculated one from the Alexandria database"}, "values": {"unscreened_plasma_energy_of_free_electrons_eV": 1.9, "least_unscreened_plasma_energy_over_polarisations_eV": 1.01, "polarisation_of_plasmon_and_onset": "in the direction in which the crystal conducts best", "lowest_plasmon_eV": 3.43, "interband_onset_eV": null, "width_of_clear_window_above_plasmon_eV": 0.0, "reflectance_percent": {"450 nm": 26, "550 nm": 29, "633 nm": 34, "650 nm": 35}, "permittivity_at_633_nm": {"ε1": -0.79, "ε2": 4.0}, "interband_ε2": {"0.5 eV": 11, "0.75 eV": 15, "1 eV": 14, "1.25 eV": 10, "1.5 eV": 7.1, "2 eV": 3.9, "3 eV": 2.6, "5 eV": 1.3}, "plasmonic_quality_−ε1/ε2_at_633_nm": 0.2, "colour_CIELAB": {"L*": 62, "a*": 4, "b*": 4, "C*": 6}, "sunlight_absorbed_by_an_opaque_piece_percent": 60, "daylight_through_a_10_nm_film_percent": 68, "width_of_hyperbolic_range_eV": 0.0, "absorption_of_a_small_sphere_in_water_um2_per_um3": {"400 to 700 nm": 41, "700 to 1350 nm": 17}, "mean_interband_ε2_from_800_to_2500_nm": 12}, "ground_state": {"method": "r²SCAN", "program": "dft", "energy_above_hull_meV_per_atom": 53, "magnetic_order": "none"}, "notes_on_the_results": {"notes": ["The free electrons' plasma energy is 1.90 eV (2.7 at 8° from a, 1.6 nearly perpendicular to the ab plane and 1.0 along b). The plasmon is given for light polarised in the direction in which the crystal conducts best. That polarisation's ε₁ first rises through zero at 1.95 eV, but with an ε₂ of 3.9 that is too damped to count as a plasmon. With such a loss a zero counts only if its width is under a fifth of its energy, and this one's width is 1.78 eV. The lowest zero that is sharp, or has little loss, is the plasmon at 3.43 eV.", "Up to 8 eV, the mean ε₂ of the transitions between bands has local peaks of 15 at 0.8 eV and 1.7 at 4.2 eV. For light polarised in the direction in which the crystal conducts best, the ε₂ of the transitions between bands is already over 1 at 0.3 eV, the lowest energy that is looked at, so no onset is given. It is over 1 at the plasmon, so no clear window, in which it would stay under 1, opens there.", "At 633 nm, by axis, ε is −2.1 + 4.0i at 13° from c, −1.2 + 4.4i along b and 0.99 + 3.6i at 26° from a. Depending on the polarisation, the reflectance runs from 21 to 43%, a contrast of 22 points.", "Between 0.5 and 5 eV, a small sphere of it in water absorbs with its most prominent peak at 3.16 eV, where its cross-section for each volume is 47 μm² per μm³ and ε is −1.5 + 2.8i for the polarisation that absorbs most. The sphere's plasmon needs ε₁ near −3.5 and a small ε₂.", "From 1.78 eV to 3.63 eV, ε₁ is negative for one polarisation and positive for another, and that is the widest of several such stretches. But to count as hyperbolic it has to be larger in size than ε₂ in both, and no such range is 0.05 eV wide. Within that stretch it comes nearest at 3.24 eV, where ε is −1.3 + 1.8i at 16° from a and 0.99 + 1.2i along b.", "The remaining notes are on the crystal's structure and ground state.", "The crystal lies 53 meV per atom above another structure of this formula, a measured one (COD 1509801) in space group P-1.", "By the formula's charges, there are holes on its Ag or its anions, which r²SCAN may spread too far. So the real crystal may have moments or a gap, as most other salts with such holes do in our calculations."]}, "run_times": {"this_property": ["r²SCAN single point with independent-particle optics (14 atoms, 360 k-points, 180-point k-mesh for the optics, 137 bands, k·p interpolation between the k-points): 37 s on 16 vCPUs (AMD EPYC)."]}}